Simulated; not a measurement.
{"formula": "AgBi2CuO2Se2", "space_group": "P-4m2", "property": "Seebeck coefficient against doping and temperature", "of": {"carriers": "electrons"}, "method": {"name": "Boltzmann equation at a constant relaxation time, on r²SCAN's bands with spin–orbit coupling", "program": "The DFT code and BoltzTraP2 26.3.1", "known_error": "In our tests on 18 doped crystals with gaps under 1 eV in r²SCAN, it missed 76 measured coefficients by 24 μV/K in the median, and nine in ten by under 100. Our checks add no k-points between the lines that a note describes, so a value can occasionally be off by several times what they show, above all where many bands cross near an edge, as in a supercell."}, "notes": ["The undoped values hang on the gap, and the coefficient above all on the assumption that electrons and holes have the same relaxation time. At 300 K they hold only for a perfect crystal, since a real one's defects can outnumber so few carriers.", "Each mass is that of one parabolic band with as many electrons and the same conductivity or Seebeck coefficient. Those are of the electrons alone, and count the undoped crystal's own among them.", "The values without an axis are for grains of all orientations side by side.", "While one sign of carrier conducts, the coefficient depends on how the relaxation time changes with energy, and not on its length. The second set of values has scattering in proportion to the density of states, which in doped crystals missed measurements by more, nearly always falling short, and sometimes had the wrong sign.", "Doping only moves the Fermi level in the static crystal's bands, which is crude at 10²¹ per cm³. Phonon drag and polarons are left out, and whether the crystal can be so doped or so heated isn't calculated.", "The remaining notes are on the crystal's structure and ground state.", "r²SCAN binds monovalent Cu in oxides too weakly against divalent Cu and the metal, by about 0.1 eV for each Cu atom in our test against measurement. So it makes Cu₂O unstable against CuO and Cu, though the real one is stable.", "The ground state's two gaps alone don't show whether spin–orbit coupling has inverted the bands.", "r²SCAN puts Cu's and Ag's filled d levels too high, so such a compound's gap is typically 0.6 to 1.1 eV too narrow, and can close.", "With spin–orbit coupling a gap in r²SCAN is usually too narrow, unless the bands are inverted, so it needn't be nearer the real one than the gap without."], "caution": "Some of these results are doubtful; see the notes after them.", "values": {"net_doping_per_cm3": [1e+18, 1e+19, 1e+20, 1e+21], "seebeck_coefficient_microvolt_per_K": {"300 K": [-303, -138, -61, null], "600 K": [-250, -240, -111, null], "900 K": [-154, -202, -156, null]}, "seebeck_coefficient_with_scattering_by_density_of_states_microvolt_per_K": {"300 K": [-240, -73, -34, null], "600 K": [-277, -150, -51, null], "900 K": [-200, -174, -76, null]}, "seebeck_coefficient_by_axis_microvolt_per_K": {"a": {"300 K": [-307, -143, -64, null], "600 K": [-260, -249, -114, null], "900 K": [-164, -210, -157, null]}, "c": {"300 K": [-286, -109, 3, null], "600 K": [-181, -171, -40, null], "900 K": [-53, -112, -134, null]}}, "conductivity_over_relaxation_time_1e18_per_ohm_m_s": {"300 K": [0.12, 1.1, 8.1, null], "600 K": [0.22, 0.98, 7.8, null], "900 K": [1.2, 1.5, 7.4, null]}, "conductivity_over_relaxation_time_by_axis_1e18_per_ohm_m_s": {"a": {"300 K": [0.15, 1.4, 12, null], "600 K": [0.29, 1.3, 11, null], "900 K": [1.6, 2.1, 11, null]}, "c": {"300 K": [0.063, 0.52, 1.2, null], "600 K": [0.084, 0.34, 1.2, null], "900 K": [0.32, 0.39, 1.2, null]}}, "undoped_seebeck_coefficient_microvolt_per_K": {"300 K": -277, "600 K": -176, "900 K": -146}, "undoped_seebeck_coefficient_with_scattering_by_density_of_states_microvolt_per_K": {"300 K": -642, "600 K": -303, "900 K": -203}, "undoped_seebeck_coefficient_by_axis_microvolt_per_K": {"a": {"300 K": -279, "600 K": -186, "900 K": -156}, "c": {"300 K": -270, "600 K": -106, "900 K": -44}}, "undoped_conductivity_over_relaxation_time_1e18_per_ohm_m_s": {"300 K": 0.0012, "600 K": 0.17, "900 K": 1.1}, "undoped_conductivity_over_relaxation_time_by_axis_1e18_per_ohm_m_s": {"a": {"300 K": 0.0015, "600 K": 0.23, "900 K": 1.5}, "c": {"300 K": 0.00064, "600 K": 0.068, "900 K": 0.32}}, "undoped_carriers_of_each_sign_per_cm3": {"300 K": 7400000000000000.0, "600 K": 1.4e+18, "900 K": 1.1e+19}, "fermi_level_above_the_conduction_band_bottom_eV": {"300 K": [-0.02, 0.06, 0.22, null], "600 K": [-0.08, 0.02, 0.2, null], "900 K": [-0.05, -0.01, 0.18, null]}, "conductivity_mass_in_electron_masses": {"300 K": [0.23, 0.25, 0.35, null], "600 K": [0.28, 0.29, 0.36, null], "900 K": [0.33, 0.34, 0.38, null]}, "seebeck_mass_in_electron_masses": {"300 K": [0.23, 0.25, 0.45, null], "600 K": [0.31, 0.33, 0.44, null], "900 K": [0.39, 0.4, 0.47, null]}, "highest_power_factor_over_relaxation_time_1e10_W_per_m_K2_s": {"300 K": 3.3, "600 K": 13, "900 K": 31}, "doping_at_that_power_factor_per_cm3": {"300 K": 7e+19, "600 K": 6e+20, "900 K": 7e+20}, "seebeck_coefficient_at_that_power_factor_microvolt_per_K": {"300 K": -76, "600 K": -61, "900 K": -91}, "with_a_coefficient_of_at_least_100_microvolt_per_K": {"highest_power_factor_over_relaxation_time_1e10_W_per_m_K2_s": {"300 K": 2.5, "600 K": 9.5, "900 K": 24}, "doping_at_that_power_factor_per_cm3": {"300 K": 3e+19, "600 K": 9e+19, "900 K": 4e+20}, "seebeck_coefficient_at_that_power_factor_microvolt_per_K": {"300 K": -101, "600 K": -116, "900 K": -101}}, "gap_of_these_bands_eV": 0.39}, "structure": {"cell": {"a": 3.949, "c": 9.36}, "sites": [["Ag", "1a", 0, 0, 0], ["Bi", "2g", 0, 0.5, 0.367], ["Cu", "1b", 0.5, 0.5, 0], ["O", "1c", 0.5, 0.5, 0.5], ["O", "1d", 0, 0, 0.5], ["Se", "2g", 0, 0.5, 0.8104]], "relaxed_in": "r²SCAN", "starting_structure": "a calculated one from the Open Quantum Materials Database"}, "ground_state": {"method": "r²SCAN", "program": "dft", "energy_above_hull_meV_per_atom": 27, "magnetic_order": "none"}, "notes_on_the_results": {"notes": ["The undoped crystal's own electrons and holes change the coefficient by 10 μV/K or more up to 10¹⁸ per cm³ at 600 K and up to 10¹⁹ at 900 K, and the second set's often at heavier doping and lower temperature too. Those values hang on the gap, and on giving electrons and holes the same relaxation time. r²SCAN usually makes a gap too narrow. HSE06 gives these bands a gap of 0.83 eV.", "The bands have a gap of 0.39 eV, against a gap of 0.65 eV without spin–orbit coupling.", "Within 0.3 eV of their bottom, the conduction bands have minima at Z (one valley). Valleys with a barrier of under 15 meV between them count as one. Where two bands cross, the interpolation can make the crossing look like a valley.", "The sums count the calculated bands' states within 1.2 eV of the band edges, with BoltzTraP2's limit on the Fermi function's argument (fd._FD_XMAX) set to 60. For the second set, our script finds the mean squared velocity at each energy in bins of 0.005 meV, on up to eight randomly shifted k-meshes.", "BoltzTraP2 interpolated the bands from 1,135 k-points that symmetry leaves distinct, and misses further points near the edges by about 1 meV. The crystal's lattice planes lie up to 9.4 Å apart, so each k-point near a band edge was put on a line of 16 across the zone, at right angles to those planes. As a check, the sums were repeated with lines of half as many, and with a Fourier series that is smoother from one line to the next, each time with other random shifts. That changes the given tables of Seebeck coefficients and conductivities by 2% or less, with a coefficient's size taken as at least 86 μV/K and at most 500.", "A null Seebeck coefficient at one doping is where the Fermi level would lie over 0.5 eV beyond the gap, which wasn't calculated.", "The highest power factor is sought among the dopings of 10¹⁷ to 10²¹ per cm³ that give the coefficient the carriers' own sign, and leave the Fermi level within 0.5 eV of the gap. At 600 and 900 K it is still rising at one of those limits. At 300, 600 and 900 K its coefficient is under 100 μV/K in size, so the carriers' own conduction of heat would leave a poor thermoelectric."]}, "run_times": {"this_property": ["r²SCAN+SOC single point with band energies, 3 runs (8 atoms, 128 k-points): from 22 s (bands at 40 k-points) to 50 s (bands at 142 k-points) on 16 vCPUs (Intel Xeon), summing to 1.8 min.", "r²SCAN+SOC single point with band energies (8 atoms, 128 k-points, bands at 3 k-points): 29 s on 4 vCPUs (Intel Xeon).", "r²SCAN+SOC single point with band energies, 4 runs (8 atoms, 128 k-points): from 6.7 min to 15 min (both of those: bands at 210 k-points) on 4 vCPUs (Intel Xeon), summing to 47 min.", "BoltzTraP2, band interpolation and Boltzmann transport, 3 runs (8 atoms, 12 bands): from 40 s to 54 s (both of those: 1,135 irreducible k-points) on 4 vCPUs (Intel Xeon), summing to 2.2 min.", "BoltzTraP2, band interpolation and search for valleys (8 atoms, 12 bands, 300 irreducible k-points): 13 s on 4 vCPUs (Intel Xeon).", "Together these used 3.8 vCPU-hours."]}}